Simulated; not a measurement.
{"formula": "Tl2TiBr6", "space_group": "P2_1/c", "property": "orbital make-up of the electronic states", "method": {"name": "r²SCAN+rVV10, with Löwdin's projections of the states", "program": "our DFT code", "known_error": "In our tests on 61 crystals, our DFT code and VASP agreed within 0.05 eV on a centre and 1 point on a share nine times in ten, but another choice of orbitals often changes a share by 10 to 60% of itself, and typically moves a centre by 0.1 eV, or by 0.3 for an early metal's d and 0.7 for a metal's p."}, "notes": ["Our DFT code projects the states on free atoms' orbitals, made orthogonal by Löwdin's method, and our own script averages over energy, so counts and shares are approximate.", "A shell's centre is the mean energy of the middle 80% of its filled states, over all its element's atoms, and its marks are the means around their 10% and 90% points. Its count includes its share of the bonds, so a formally empty shell has one too.", "Energies are from the valence-band top, and states are counted down to −17 eV. A shell may have gaps between its marks, so its centre is a mean and needn't be a level. Weight in a distant band can pull a mark far out, and the centre too.", "The shares of the highest filled and the lowest empty state are means over any states that are degenerate with them. Those within 0.3 eV can differ, since a flatter band nearby can outweigh that state.", "The rest of the states lies in shells that aren't named, such as most elements' outer s, or in no orbital, as between the atoms. Most metals' empty p shells aren't projected on, so their neighbours' counts and shares take in part of that weight.", "These states are calculated without spin–orbit coupling, which would split Br 4p and Tl 6p.", "The remaining notes are on the crystal's structure and ground state.", "The gap of a halide in r²SCAN+rVV10 is typically 25 to 35% too narrow, by our tests."], "values": {"filled_shells": {"Tl 6s": {"electrons_per_atom": 2.0, "centre_eV": -3.42, "lower_mark_eV": -4.6, "upper_mark_eV": -0.6}, "Tl 6p": {"electrons_per_atom": 0.8, "centre_eV": null, "lower_mark_eV": null, "upper_mark_eV": -0.9}, "Ti 3d": {"electrons_per_atom": 2.5, "centre_eV": null, "lower_mark_eV": null, "upper_mark_eV": -1.4}, "Br 4p": {"electrons_per_atom": 5.3, "centre_eV": -1.79, "lower_mark_eV": -3.5, "upper_mark_eV": -0.5}}, "shares_within_0.3_eV_of_the_valence_band_top_percent": {"Br 4p": 86, "Tl 6s": 12, "Ti 3d": 1, "Tl 6p": 1, "the rest": 1}, "shares_within_0.3_eV_of_the_conduction_band_bottom_percent": {"Ti 3d": 82, "Br 4p": 13, "Tl 6p": 4, "the rest": 1}, "shares_of_the_highest_filled_state_percent": {"Br 4p": 85, "Tl 6s": 13, "Ti 3d": 1, "Tl 6p": 1}, "shares_of_the_lowest_empty_state_percent": {"Ti 3d": 87, "Br 4p": 6, "Tl 6p": 6, "the rest": 1}}, "structure": {"cell": {"a": 7.183, "b": 7.205, "c": 12.589, "beta": 124.4}, "sites": [["Tl", "4e", 0.2608, 0.0342, 0.7516], ["Ti", "2a", 0, 0, 0], ["Br", "4e", 0.1992, -0.0015, 0.2405], ["Br", "4e", 0.2266, 0.7232, 0.0172], ["Br", "4e", 0.2974, 0.2107, 0.0215]], "relaxed_in": "r²SCAN+rVV10", "starting_structure": "a calculated one from the Alexandria database"}, "ground_state": {"method": "r²SCAN+rVV10", "program": "our DFT code", "energy_above_hull_meV_per_atom": 0, "magnetic_order": "none"}, "notes_on_the_results": {"notes": ["Part of Tl 6p lies far down, among the s bands, which pull its lower mark down to −14.2 eV, and can pull its centre too, which comes out at −4.66 eV, so neither is given as a value.", "Part of Ti 3d lies far down, among the s bands, which pull its lower mark down to −6.7 eV, and can pull its centre too, which comes out at −2.59 eV, so neither is given as a value."]}, "run_times": {"this_property": ["Our DFT code, r²SCAN+rVV10 single point with density of states (18 atoms, 48 k-points, 384-point k-mesh for the density of states): 54 s on 16 vCPUs (Intel Xeon)."]}}